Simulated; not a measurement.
{"formula": "RbCdCl3", "space_group": "Pnma", "property": "relaxed structure and formation energy", "method": {"name": "r²SCAN+rVV10", "program": "dft", "known_error": "On compounds with a large volume per atom in our tests, it missed measured formation enthalpies by 0.06 eV per atom and volumes by 1.7% on average. Its competing phases and elements may have used any of our builds. Put on one zero, their energies agreed within 0.13 meV per atom in nine of ten, but about one magnetic run in fifty ended in another state."}, "notes": ["A learned potential took the relaxation's first steps, and DFT finished it. No distortion of lower symmetry was looked for, except any that an order of spins or orbitals brings, so the crystal may be unstable against one.", "The hull is built from a list of measured and predicted phases of these elements, in the same method. Most of those were relaxed by a learned potential and then loosely by DFT, which in a few left the potential's cell as it was.", "A label such as Cl1 counts that element's sites, in the structure's order.", "The formation energy is relative to bcc Rb, hcp Cd and Cl₂ molecules.", "The gap of a halide in r²SCAN+rVV10 is typically 25 to 35% too narrow, by our tests."], "caution": "Some of these results are doubtful; see the notes after them.", "values": {"formation_energy_eV_per_atom": -1.83, "energy_above_hull_meV_per_atom": 0, "cohesive_energy_eV_per_atom": 3.05, "band_gap_eV": 4.33, "gap_is_direct": false, "least_direct_gap_eV": 4.4, "density_g_per_cm3": 3.8, "volume_Å3_per_atom": 26.57, "magnetic_order": "none", "dimensions_of_bonding": 3, "is_polar": false, "nearest_neighbours_Å": {"Cd–Cl": 2.52, "Rb–Cl": 3.26}, "neighbours": {"Rb": "9 Cl at 3.26 to 3.71 Å", "Cd": "6 Cl at 2.52 to 2.72 Å [CdCl₆ octahedron, angles 83 to 99°]", "Cl1": "1 Cd at 2.52 Å and 4 Rb (2 at 3.26 and 2 at 3.29 Å)", "Cl2": "2 Cd at 2.65 Å (99° apart) and 3 Rb (2 at 3.33 and 1 at 3.42 Å)", "Cl3": "3 Cd (1 at 2.66 and 2 at 2.72 Å) and 2 Rb at 3.47 and 3.71 Å"}, "shortest_distances_of_other_pairs_Å": {"Cd–Cd": 3.95}, "lowest_mixture_of_other_formulas": [{"formula": "Rb4Cd3Cl10", "space_group": "I4/mmm", "share_of_atoms": 0.85, "formation_energy_eV_per_atom": -1.869, "structure_is_from": "Alexandria"}, {"formula": "CdCl2", "space_group": "R-3m", "share_of_atoms": 0.15, "formation_energy_eV_per_atom": -1.429, "structure_is_from": "the Materials Project"}], "energy_above_that_mixture_meV_per_atom": -26}, "measured": ["Measured at an unlisted temperature: a = 8.949 Å, b = 4.026 Å and c = 14.930 Å (Natarajan et al., Canadian Journal of Chemistry 56, 1192, 1978; COD 1530478). The relaxed volume is 1.2% smaller. In the measured cell, the relaxed fractional coordinates put every atom within 0.05 Å of its measured place.", "The measured enthalpy of formation is −1.775 eV per atom, by solution calorimetry, taken here to be of the form with space group Pnma (Qiao et al., The Journal of Chemical Thermodynamics, 2020).", "A measured enthalpy of formation is usually for about 298 K, and from the elements in their standard states. It includes zero-point motion and the heat that the compound and its elements take up from 0 K, which a calculated formation energy leaves out.", "Measured: formation enthalpy -856.3 kJ/mol (by solution calorimetry).", "Measured: volume 26.90 Å³/atom (diffraction)."], "structure": {"cell": {"a": 8.882, "b": 4.017, "c": 14.893}, "sites": [["Rb", "4c", 0.0745, 0.25, 0.1736], ["Cd", "4c", 0.334, 0.25, 0.9434], ["Cl", "4c", 0.2125, 0.25, 0.7909], ["Cl", "4c", 0.331, 0.25, 0.5043], ["Cl", "4c", 0.4737, 0.25, 0.1012]], "relaxed_in": "r²SCAN+rVV10", "before_relaxation": {"source": "a measured one from the Crystallography Open Database", "space_group": "Pnma", "cell": {"a": 8.949, "b": 4.026, "c": 14.93}, "sites": [["Rb", "4c", 0.0727, 0.25, 0.1746], ["Cd", "4c", 0.3333, 0.25, 0.9443], ["Cl", "4c", 0.216, 0.25, 0.7933], ["Cl", "4c", 0.329, 0.25, 0.5049], ["Cl", "4c", 0.4744, 0.25, 0.0995]]}}, "notes_on_the_results": {"notes": ["Through its 6 Cl, Cd shares edges with 4 Cd. That count leaves out Rb.", "Learned potentials relaxed some other structures of this formula and put them higher, and DFT didn't calculate them, so one may still be lower. The nearest is in space group Pm-3m, and is estimated to lie about 30 meV per atom higher.", "The relaxed crystal is itself among the listed phases, one from the Materials Project, and the Materials Project or the COD lists a sample in its space group.", "No moments survive from a start with parallel spins.", "The band gap is indirect, from a point near k = (0, 0.2, 0.44) to Γ. The least direct gap lies at Γ. Here k is in the reciprocal axes of the conventional cell."]}, "run_times": {"relaxation_and_ground_state": ["r²SCAN+rVV10 single point (20 atoms, 16 k-points, spin-polarised): 24 s on 4 vCPUs (AMD EPYC).", "r²SCAN+rVV10 single point (20 atoms, 84 k-points): 11 s on 16 vCPUs (AMD EPYC).", "r²SCAN+rVV10 relaxation (20 atoms, 16 k-points, 5 steps): 11 s on 16 vCPUs (AMD EPYC).", "r²SCAN+rVV10 single point with band energies, 2 runs (20 atoms, 20 k-points): 15 s (bands at 61 k-points) and 18 s (bands at 22 k-points) on 16 vCPUs (AMD EPYC).", "Together these used 16 vCPU-minutes."]}}